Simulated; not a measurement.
{"material": "Zr₃Au on AlAs(001)", "family": "metallic compounds on III–V and II–VI semiconductors", "design": {"semiconductor": "AlAs", "face": "(001)", "contact": "Zr3Au"}, "name": "Zr₃Au on AlAs(001)", "semiconductor": "AlAs", "semiconductor_face": "(001)", "contact": "Zr3Au", "contact_structure": "relaxed from COD 1510331", "contact_space_group": "Pm-3n", "spin": "none, so any magnetic order is left out", "terminating_element": null, "segregated_element": null, "method": "Periodic cells of alternating semiconductor and contact, each with two interfaces and its own orientation of the contact, which takes the strain. The learned potential PET-MAD chose each cell's endings and arrangement. Our DFT code then relaxed all but the semiconductor's middle in r²SCAN (PAW, 480 eV). A barrier joins r²SCAN's Fermi level to the bulk's HSE06 band edges through the electrostatic potential in that middle, with spin–orbit coupling in the valence edge. It and the interface energy are means of the cell's two interfaces. The interface energy is against the bulk semiconductor and the strained contact, whose strain energy is the learned potential's, at the chemical potentials given, which are in the middle of any range that is left free, and against the pure element for any added atoms. That with no reservoir has each cell at the potentials that favour it least, of those that the two crystals allow. A relaxation has settled once its forces are under 0.12 eV/Å and the next step promises under 0.03 eV, or once they are under 0.35 eV/Å and two steps have gained under 0.03 eV.", "check_against_measurements": {"summary": "This method failed its comparison with measurements on such contacts. Against 47 published barriers of cleanly laid contacts on III–V crystals, nearly all pure metals and two on an antimony-covered face, it was 0.30 eV off (root mean square), and 0.19 eV too low on average. The difference between two contacts on one crystal was 0.22 eV off, which is worse than the 0.17 eV of predicting none, though the difference between two semiconductors under one metal did beat that. These compounds, the ordered alloys and interface energies are unchecked. So these values are this method's, and aren't known to be a real contact's.", "properties": {}}, "notes": ["with one cell, the barrier is that of the arrangement found, and another search could give a different one", "arsenic's chemical potential is against its layers as r²SCAN relaxed them, which lie much further apart than in grey arsenic", "every interface is clean and at 0 K; the search lets the outer 3 to 4 Å of each crystal mix, which for a reactive metal can take up most or all of the contact, as that may be only 11 Å thick", "the search is short and can miss the lowest arrangement, and the barriers have no image lowering or band bending", "the k-mesh is shifted to leave out the zone's centre, so states at a band's very edge aren't sampled; a negative barrier means that the Fermi level lies in the band, and its size is rough", "VASP supplied the band edges' small steps from the k-mesh to the true extrema, and the spin–orbit shift"], "caution": "Some of these results are doubtful; see the notes after them.", "electron_barrier_eV": 0.6, "hole_barrier_eV": 1.4, "hse06_band_gap_eV": 1.99, "interface_energy_J_per_m2": 0.11, "interface_energy_with_no_reservoir_J_per_m2": 0.58, "values_are": "means over the cells", "cells_without_a_result": 0, "barrier_standard_error_eV": 0.29, "barrier_standard_error_is": "from the difference between a cell's two interfaces", "chemical_potentials_against_the_elements_eV": {"Al": -0.63, "As": -0.63, "Zr": -0.26, "Au": -0.77}, "cells": [{"contact_face": "(100)", "contact_strains_percent": [3.0, 3.0], "area_angstrom2": 64.4, "formula": "Al32As36Au10Zr35", "electron_barrier_eV": 0.6, "hole_barrier_eV": 1.4, "interface_energy_J_per_m2": 0.11, "rough_electron_barriers_at_the_semiconductors_upper_and_lower_faces_from_the_field_in_its_middle_eV": [0.31, 0.89], "k_mesh": [4, 4, 1], "largest_force_eV_per_angstrom": 0.111, "relaxation_settled": true, "thickest_mixed_layer_angstrom": 0.5, "contact_atoms": 45, "contact_atoms_over_3.6_angstrom_from_the_semiconductors": 26, "structure_from_the_learned_potential": {"lattice_angstrom": [[8.028, 0.0, 0.0], [0.0, 8.028, 0.0], [1.147, 4.014, 39.015]], "species": ["Zr", "Zr", "Au", "Au", "Zr", "Zr", "Zr", "Zr", "Zr", "Zr", "As", "As", "As", "As", "Zr", "Zr", "Al", "Al", "Al", "Al", "As", "As", "As", "As", "Al", "Al", "Al", "Al", "As", "As", "As", "As", "Al", "Al", "Al", "Al", "As", "As", "As", "As", "Al", "Al", "Al", "Al", "As", "As", "As", "As", "Al", "Al", "Al", "Al", "As", "As", "As", "As", "Al", "Al", "Al", "Al", "As", "As", "As", "As", "Al", "Al", "Al", "Al", "As", "As", "As", "As", "Al", "Al", "Al", "Al", "Zr", "As", "As", "As", "As", "Zr", "Zr", "Zr", "Zr", "Zr", "Zr", "Au", "Au", "Zr", "Zr", "Zr", "Zr", "Au", "Au", "Zr", "Zr", "Zr", "Zr", "Au", "Au", "Zr", "Zr", "Zr", "Zr", "Zr", "Zr", "Zr", "Zr", "Au", "Au", "Zr", "Zr"], "cartesian_positions_angstrom": [[4.104, -0.341, -15.483], [0.087, 3.678, -15.485], [6.204, 5.826, -14.35], [2.189, 1.812, -14.351], [5.173, 2.728, -14.277], [1.159, 6.741, -14.276], [7.202, 0.702, -14.211], [3.184, 4.714, -14.208], [3.867, -0.815, -12.399], [7.882, 3.201, -12.403], [5.393, 4.716, -12.133], [1.379, 0.703, -12.133], [5.572, 1.279, -11.963], [1.558, 5.295, -11.96], [7.214, 6.922, -11.652], [3.203, 2.906, -11.655], [5.087, 6.055, -9.851], [1.073, 2.043, -9.853], [2.452, 6.128, -9.79], [6.465, 2.115, -9.792], [6.142, 8.004, -8.608], [2.125, 3.992, -8.608], [5.924, 4.114, -8.506], [1.909, 0.1, -8.508], [0.01, 4.049, -7.19], [4.023, 0.037, -7.191], [8.014, 7.99, -7.015], [3.999, 3.974, -7.016], [4.004, 6.056, -5.712], [4.022, 1.965, -5.664], [8.036, 5.978, -5.665], [8.017, 2.043, -5.709], [6.021, 2.007, -4.257], [6.021, 6.021, -4.257], [2.007, 2.007, -4.257], [2.007, 6.021, -4.257], [6.021, 4.014, -2.838], [6.021, 0.0, -2.838], [2.007, 4.014, -2.838], [2.007, 0.0, -2.838], [0.0, 0.0, -1.419], [0.0, 4.014, -1.419], [4.014, 0.0, -1.419], [4.014, 4.014, -1.419], [0.0, 2.007, 0.0], [0.0, 6.021, 0.0], [4.014, 2.007, 0.0], [4.014, 6.021, 0.0], [2.007, 6.021, 1.419], [2.007, 2.007, 1.419], [6.021, 6.021, 1.419], [6.021, 2.007, 1.419], [2.007, 0.0, 2.838], [2.007, 4.014, 2.838], [6.021, 0.0, 2.838], [6.021, 4.014, 2.838], [4.014, 4.014, 4.257], [4.014, 0.0, 4.257], [8.028, 4.014, 4.257], [8.028, 0.0, 4.257], [4.048, 6.006, 5.684], [4.013, 2.017, 5.701], [8.003, 6.011, 5.702], [8.023, 2.021, 5.711], [2.022, 5.94, 7.027], [2.007, 2.084, 7.107], [6.012, 2.032, 7.117], [6.015, 5.979, 7.157], [2.083, 7.985, 8.346], [6.05, 0.017, 8.567], [5.917, 3.986, 8.619], [1.962, 4.061, 8.65], [0.214, 7.835, 9.831], [3.914, 8.018, 9.913], [7.93, 4.093, 10.009], [3.926, 4.128, 10.145], [6.252, 0.497, 11.496], [3.762, 1.897, 11.527], [7.624, 5.997, 11.567], [4.044, 6.392, 11.795], [0.155, 2.556, 11.982], [5.583, 3.819, 12.451], [1.366, 7.939, 12.458], [2.296, 2.672, 13.899], [6.23, 6.639, 13.937], [0.311, 4.699, 13.978], [4.261, 0.659, 14.03], [3.199, 5.624, 14.179], [7.181, 1.563, 14.225], [5.331, 3.702, 15.307], [1.29, 7.73, 15.309], [4.311, 6.675, 16.73], [0.314, 2.678, 16.716], [7.308, 5.679, 16.637], [3.279, 1.682, 16.643], [2.303, 4.668, 16.697], [6.318, 0.651, 16.728], [1.278, 7.685, 18.044], [5.29, 3.662, 18.041], [3.279, 5.695, 19.406], [7.297, 1.686, 19.408], [0.26, 4.686, 19.382], [4.267, 0.675, 19.377], [2.27, 2.671, 19.428], [6.29, 6.679, 19.417], [1.263, 7.72, 20.774], [5.283, 3.703, 20.774], [4.254, 6.716, 22.117], [0.234, 2.707, 22.12], [7.3, 5.71, 22.128], [3.28, 1.7, 22.129], [2.268, 4.724, 22.078], [6.271, 0.706, 22.073]]}, "structure_relaxed_in_r2scan": {"lattice_angstrom": [[8.028, 0.0, 0.0], [0.0, 8.028, 0.0], [1.153, 4.04, 39.066]], "species": ["Zr", "Zr", "Au", "Au", "Zr", "Zr", "Zr", "Zr", "Zr", "Zr", "As", "As", "As", "As", "Zr", "Zr", "Al", "Al", "Al", "Al", "As", "As", "As", "As", "Al", "Al", "Al", "Al", "As", "As", "As", "As", "Al", "Al", "Al", "Al", "As", "As", "As", "As", "Al", "Al", "Al", "Al", "As", "As", "As", "As", "Al", "Al", "Al", "Al", "As", "As", "As", "As", "Al", "Al", "Al", "Al", "As", "As", "As", "As", "Al", "Al", "Al", "Al", "As", "As", "As", "As", "Al", "Al", "Al", "Al", "Zr", "As", "As", "As", "As", "Zr", "Zr", "Zr", "Zr", "Zr", "Zr", "Au", "Au", "Zr", "Zr", "Zr", "Zr", "Au", "Au", "Zr", "Zr", "Zr", "Zr", "Au", "Au", "Zr", "Zr", "Zr", "Zr", "Zr", "Zr", "Zr", "Zr", "Au", "Au", "Zr", "Zr"], "cartesian_positions_angstrom": [[4.099, -0.366, -15.507], [0.089, 3.643, -15.513], [6.175, 5.812, -14.4], [2.164, 1.8, -14.398], [5.165, 2.711, -14.317], [1.151, 6.718, -14.314], [7.207, 0.703, -14.308], [3.193, 4.713, -14.315], [3.868, -0.82, -12.425], [7.885, 3.196, -12.424], [5.394, 4.676, -12.143], [1.38, 0.661, -12.145], [5.633, 1.224, -11.996], [1.621, 5.239, -11.994], [7.258, 6.796, -11.825], [3.248, 2.782, -11.824], [5.198, 6.071, -9.873], [1.186, 2.058, -9.876], [2.512, 6.092, -9.788], [6.525, 2.08, -9.791], [6.072, 8.031, -8.52], [2.057, 4.016, -8.519], [5.932, 4.106, -8.515], [1.919, 0.093, -8.515], [-0.02, 4.079, -7.156], [3.995, 0.066, -7.156], [8.016, 8.005, -7.031], [4.002, 3.99, -7.031], [4.006, 6.065, -5.699], [4.014, 1.992, -5.639], [8.028, 6.006, -5.639], [8.02, 2.052, -5.698], [6.021, 2.007, -4.257], [6.021, 6.021, -4.257], [2.007, 2.007, -4.257], [2.007, 6.021, -4.257], [6.021, 4.014, -2.838], [6.021, 0.0, -2.838], [2.007, 4.014, -2.838], [2.007, 0.0, -2.838], [0.0, 0.0, -1.419], [0.0, 4.014, -1.419], [4.014, 0.0, -1.419], [4.014, 4.014, -1.419], [0.0, 2.007, 0.0], [0.0, 6.021, 0.0], [4.014, 2.007, 0.0], [4.014, 6.021, 0.0], [2.007, 6.021, 1.419], [2.007, 2.007, 1.419], [6.021, 6.021, 1.419], [6.021, 2.007, 1.419], [2.007, 0.0, 2.838], [2.007, 4.014, 2.838], [6.021, 0.0, 2.838], [6.021, 4.014, 2.838], [4.014, 4.014, 4.257], [4.014, 0.0, 4.257], [8.028, 4.014, 4.257], [8.028, 0.0, 4.257], [4.049, 6.006, 5.672], [4.022, 2.02, 5.684], [7.993, 6.012, 5.69], [8.016, 2.02, 5.695], [2.015, 5.929, 7.021], [2.01, 2.1, 7.088], [6.012, 2.019, 7.133], [6.01, 6.007, 7.173], [2.127, 7.998, 8.278], [6.068, 0.018, 8.607], [5.921, 3.994, 8.586], [1.944, 4.055, 8.647], [0.282, 7.895, 9.808], [3.835, 7.985, 9.987], [7.899, 4.101, 10.049], [3.934, 4.14, 10.121], [6.228, 0.472, 11.516], [3.733, 1.909, 11.515], [7.598, 6.014, 11.566], [4.047, 6.299, 11.767], [0.11, 2.53, 11.976], [5.594, 3.778, 12.484], [1.332, 7.928, 12.464], [2.293, 2.678, 13.892], [6.275, 6.625, 13.997], [0.317, 4.699, 13.94], [4.298, 0.716, 14.057], [3.241, 5.708, 14.211], [7.198, 1.568, 14.239], [5.333, 3.706, 15.324], [1.304, 7.743, 15.311], [4.296, 6.681, 16.747], [0.31, 2.696, 16.712], [7.319, 5.679, 16.673], [3.271, 1.698, 16.67], [2.295, 4.682, 16.702], [6.318, 0.681, 16.751], [1.258, 7.688, 18.046], [5.272, 3.661, 18.049], [3.272, 5.686, 19.41], [7.298, 1.688, 19.405], [0.247, 4.688, 19.407], [4.257, 0.676, 19.399], [2.272, 2.675, 19.398], [6.287, 6.68, 19.388], [1.262, 7.698, 20.789], [5.268, 3.69, 20.795], [4.256, 6.694, 22.096], [0.246, 2.677, 22.101], [7.282, 5.696, 22.107], [3.272, 1.684, 22.106], [2.264, 4.692, 22.05], [6.291, 0.682, 22.04]]}}], "notes_on_the_results": {"notes": ["in cell 1 the two interfaces together are rich in the semiconductor's anions, as the search could choose among a face's endings and add atoms; a real contact with fewer to draw on could have another barrier", "the search could add or remove atoms at the chemical potentials given, as if from a reservoir, and the interface energy includes what that gained; had the two crystals been their only source, with pure elements left over, the same cells would give 0.58 J/m², or less if those elements reacted in turn"]}, "run_times": ["structure search with the learned potential PET-MAD (113 atoms): 488 s on 16 vCPUs (AMD EPYC).", "r²SCAN relaxation in our DFT code (113 atoms): 115 s on 16 vCPUs (AMD EPYC).", "r²SCAN single point in our DFT code (113 atoms): 510 s on 16 vCPUs (AMD EPYC)."]}